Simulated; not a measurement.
{"formula": "SrO", "space_group": "Fm-3m", "property": "Seebeck coefficient against doping and temperature", "of": {"carriers": "holes"}, "method": {"name": "Boltzmann equation at a constant relaxation time, on r²SCAN's bands with spin–orbit coupling", "program": "The DFT code and BoltzTraP2 26.3.1", "known_error": "In our only tests with gaps over 1 eV in r²SCAN, on three oxides and TiCoSb, whose gaps reach 2.2 eV, it fell short of all 14 measured coefficients, typically by a third."}, "notes": ["BoltzTraP2 interpolated the bands from 190 k-points that symmetry leaves distinct, and misses further points near the edges by about 1 meV.", "Each mass is that of one parabolic band with as many holes and the same conductivity or Seebeck coefficient.", "While one sign of carrier conducts, the coefficient depends on how the relaxation time changes with energy, and not on its length. The second set of values has scattering in proportion to the density of states, which in doped crystals missed measurements by more, nearly always falling short, and sometimes had the wrong sign.", "Doping only moves the Fermi level in the static crystal's bands, which is crude at 10²¹ per cm³. Phonon drag and polarons are left out, and whether the crystal can be so doped or so heated isn't calculated.", "The remaining notes are on the crystal's structure and ground state.", "The gap in r²SCAN is typically 20 to 30% too narrow, by our tests."], "caution": "Some of these results are doubtful; see the notes after them.", "structure": {"cell": {"a": 5.16}, "sites": [["Sr", "4a", 0, 0, 0], ["O", "4b", 0.5, 0.5, 0.5]], "relaxed_in": "r²SCAN", "starting_structure": "a measured one from the Crystallography Open Database"}, "values": {"net_doping_per_cm3": [1e+18, 1e+19, 1e+20, 1e+21], "seebeck_coefficient_microvolt_per_K": {"300 K": [719, 522, 333, 180], "600 K": [860, 662, 464, 275], "900 K": [915, 717, 519, 323]}, "seebeck_coefficient_with_scattering_by_density_of_states_microvolt_per_K": {"300 K": [586, 388, 202, 79], "600 K": [738, 540, 345, 175], "900 K": [824, 626, 429, 243]}, "conductivity_over_relaxation_time_1e18_per_ohm_m_s": {"300 K": [0.017, 0.17, 1.7, 17], "600 K": [0.016, 0.16, 1.6, 16], "900 K": [0.015, 0.15, 1.5, 15]}, "fermi_level_below_the_valence_band_top_eV": {"300 K": [-0.13, -0.07, -0.01, 0.07], "600 K": [-0.35, -0.23, -0.11, 0.02], "900 K": [-0.6, -0.42, -0.24, -0.05]}, "conductivity_mass_in_electron_masses": {"300 K": [1.7, 1.7, 1.7, 1.7], "600 K": [1.7, 1.7, 1.7, 1.8], "900 K": [1.9, 1.9, 1.9, 1.9]}, "seebeck_mass_in_electron_masses": {"300 K": [5.7, 5.8, 6.1, 8.1], "600 K": [8.5, 8.5, 8.6, 9.0], "900 K": [8.7, 8.7, 8.8, 8.8]}, "highest_power_factor_over_relaxation_time_1e10_W_per_m_K2_s": {"300 K": 55, "600 K": 120, "900 K": 160}, "doping_at_that_power_factor_per_cm3": {"300 K": 1e+21, "600 K": 1e+21, "900 K": 1e+21}, "seebeck_coefficient_at_that_power_factor_microvolt_per_K": {"300 K": 180, "600 K": 275, "900 K": 323}, "gap_of_these_bands_eV": 3.78}, "ground_state": {"method": "r²SCAN", "program": "dft", "energy_above_hull_meV_per_atom": 0, "magnetic_order": "none"}, "notes_on_the_results": {"notes": ["The bands have a gap of 3.78 eV, against a gap of 3.80 eV without spin–orbit coupling.", "Within 0.3 eV of their top, the valence bands have maxima at Γ (one valley, shared by 2 bands), at Γ (one valley, 0.06 eV lower), at X (3 valleys, 0.06 eV lower) and at X (3 valleys, 0.13 eV lower). Valleys with a barrier of under 15 meV between them count as one.", "The highest power factor is sought among the dopings of 10¹⁷ to 10²¹ per cm³ that give the coefficient the carriers' own sign, and leave the Fermi level within 0.5 eV of the gap. At 300, 600 and 900 K it is still rising at one of those limits.", "The remaining notes are on the crystal's structure and ground state.", "Learned potentials relaxed some other structures of this formula and put them higher, and DFT didn't calculate them, so one may still be lower."]}, "run_times": {"this_property": ["r²SCAN+SOC single point with band energies, 3 runs (2 atoms, 7×7×7 k-mesh): from 5 s (bands at 47 k-points) to 8 s (bands at 110 k-points) on 4 vCPUs (AMD EPYC), summing to 19 s.", "BoltzTraP2, band interpolation and Boltzmann transport (2 atoms, 4 bands, 190 irreducible k-points): 10 s on 4 vCPUs (Intel Xeon).", "BoltzTraP2, band interpolation and search for valleys (2 atoms, 4 bands, 190 irreducible k-points): 6 s on 4 vCPUs (Intel Xeon).", "Together these used 2.3 vCPU-minutes."]}}